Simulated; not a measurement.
{"formula": "CsBe2ScF8", "space_group": "R-3", "property": "spin–orbit splittings at the band edges", "method": {"name": "r²SCAN with spin–orbit coupling", "program": "dft", "known_error": "In our tests on 11 semiconductors with no atom heavier than tellurium, r²SCAN's split-off energies were typically 5% under the measured ones (in Carrier and Wei, arXiv:cond-mat/0403409), while its gaps are usually too narrow, and its spin splittings have had only one test against measurement (Sakano et al., arXiv:1205.3005)."}, "notes": ["The bands, and so the gap, were made self-consistent with spin–orbit coupling, with no atom moved.", "The crystal has an inversion, which with time reversal keeps every level twofold, so no band's spins are split.", "Coordinates of k are in the reciprocal axes of the conventional cell.", "The remaining notes are on the crystal's structure and ground state.", "The gap of a halide in r²SCAN is typically 25 to 35% too narrow, by our tests."], "values": {"r²SCAN_gap_without_the_coupling_eV": 6.72, "r²SCAN_gap_with_the_coupling_eV": 6.66, "valence_top_at": "Γ", "conduction_bottom_at": "zone-boundary point k = (0, 0.5, 1)", "valence_spin_splitting_meV": 0, "valence_spin_splitting_coefficient_α_eV_Å": 0, "conduction_spin_splitting_meV": 0, "conduction_spin_splitting_coefficient_α_eV_Å": 0}, "structure": {"cell": {"a": 5.025, "c": 25.48}, "sites": [["Cs", "3a", 0, 0, 0], ["Be", "6c", 0, 0, 0.2361], ["Sc", "3b", 0, 0, 0.5], ["F", "6c", 0, 0, 0.2943], ["F", "18f", 0.0214, 0.4028, 0.8797]], "relaxed_in": "r²SCAN", "starting_structure": "a calculated one from the Alexandria database"}, "ground_state": {"method": "r²SCAN", "program": "dft", "energy_above_hull_meV_per_atom": 9, "magnetic_order": "none"}, "notes_on_the_results": {"notes": ["Without the coupling, the conduction edge at the zone-boundary point k = (0, 0.5, 1) has three levels within 83 meV. With it, the second pair of levels there lies 29 meV higher than the first, and the third 88 meV higher. The closest fit to one threefold level has a split-off energy of 25 meV. That doesn't count as a value, since unrelated levels can fit so small an energy by chance.", "Without the coupling, the valence edge isn't a threefold level that lies clear of the other bands, so it gets no split-off energy."]}, "run_times": {"this_property": ["r²SCAN+SOC single point with band energies (12 atoms, 49 k-points, with a search for the band edges over many further k-points): 11 s on 16 vCPUs (Intel Xeon)."]}}